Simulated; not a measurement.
{"step": "SiH2Cl* → SiHCl* + H*", "face": "NiSi₂(111)", "about": "Part of a network of reactions for the thermal atomic layer deposition of NiSi2 on itself. The slab was cut from the crystal at rev-vdW-DF2's lattice (a = 5.437 Å), and is 10.9 Å thick, with its lowest 50% of atoms held and Si outermost. In rev-vdW-DF2 it had the lowest surface energy of 18 endings of 9 low-index faces that aren't polar, each in its smallest cell, at chemical potentials midway between those of the film's equilibria with its two neighbouring solids. In rev-vdW-DF2's tests of this slab with Cl, CO and an adatom, a finer k-mesh than the energies' moved an energy of adsorption by up to 0.02 eV (2.5%), a wider cell (where the site was the same) by 0.009 eV (1.1%), and more held layers by 0.01 eV (1.2%), where the percentages are of those energies' mean size.", "method": "Plane-wave PAW DFT in our DFT code. rev-vdW-DF2 made the structures and vibrations, from starts that learned potentials proposed, and r²SCAN+rVV10, optB88-vdW and RPBE are single points on those structures. optB88-vdW is close kin to rev-vdW-DF2, so their agreement shows little, and RPBE has no dispersion, so it binds large fragments too weakly. A star marks what is adsorbed. Each fragment is alone in its cell on a clean face, where a film that grows is crowded and rough. Energies are electronic, with no zero-point energy unless they say so. The slab is Ni36Si72, with its lowest 54 atoms held, in a cell of 1.15 nm² by 27.5 Å, with a dipole correction. Its k-mesh is 2×2 shifted for structures and 3×3 shifted for energies, which are extrapolated from a Gaussian smearing of 0.2 eV. Each energy had a search for lower electronic states. rev-vdW-DF2's also tested for a magnet, and the other methods have spin only where it found one. Wavenumbers are with the slab held still, so by the reduced mass the stretch of a bond to one of its atoms is too low, by up to about half where that atom is much the lighter. Reactants and products are each at their lowest found, and apart, from runs that aren't among those timed here. Atoms count as bonded within 1.22 times the sum of their covalent radii plus 0.1 Å, and hollows of different stacking aren't told apart.", "search": "The learned potential PET-MAD began 18 scans and 40 guesses with the bonds half made, and refined the lowest, which it also tried at 24 other places. Another learned potential climbed from 32 copies of the lowest tops. DFT tried 3 of the lowest paths, and a lower one may exist. Moves between sites and conformers are taken to be faster than the step. One calculator jumped between all these structures, which is the likely cause of any warning on its trajectory's energy.", "known_errors": ["Against 15 barriers of small molecules on Ru, Rh, Ir and NiAl, derived from measurements (three are those of functionals that match molecular beams, one of them RPBE), the mean absolute error was 0.41 eV (46% of the mean size) in rev-vdW-DF2, 0.50 (55%) in r²SCAN+rVV10, 0.35 (39%) in optB88-vdW and 0.16 (18%) in RPBE. On average rev-vdW-DF2 put the 7 from the gas 0.56 eV (77%) too low, the 5 splittings on the surface 0.29 eV (31%) too low and the 3 recombinations 0.28 eV (22%) too high. In rev-vdW-DF2, 29 differences between them of over 0.2 eV (0.87 on average) were 58% off, and 86% had the right sign. So rev-vdW-DF2 missed our pass mark (0.2 eV and 25%, with differences under 50% off and 85% right in sign). RPBE met it. Trends between faces are barely tested. No measured case had a halogen, a precursor or a large ligand, or was on Mo or a silicide.", "A random 162 steps were searched again on PET-MAD alone, about three times as hard and from another seed. In rev-vdW-DF2 its top was over 0.1 eV lower (about 14% of a typical barrier) in 24, and that much higher in 11. Only 10 of the lower ones were converged saddles that lead to the products, and those were at most 0.5 eV lower.", "As a test of the program alone, VASP made r²SCAN+rVV10 single points on the same structures for 1099 steps of smaller fragments without spin. Its barriers differed from our DFT code's by a mean 0.004 eV (0.6% of their mean size), and by at most 0.03."], "outcome": "The top is a saddle that was converged on DFT's forces, with a negative curvature along its mode. DFT relaxations from its two sides gave the structures before and after it. Those could stop at 0.05 eV/Å, so either may be a shelf and no true minimum.", "top_above_the_reactants_eV": {"rev-vdW-DF2": 0.72, "r²SCAN+rVV10": 0.78, "optB88-vdW": 0.8, "RPBE": 0.77, "range": "0.08 eV, 10% of their mean size (0.08 eV without RPBE)"}, "reaction_energy_eV": {"rev-vdW-DF2": 0.07, "r²SCAN+rVV10": 0.06, "optB88-vdW": 0.09, "RPBE": 0.06, "range": "0.03 eV, of values near zero (0.03 eV without RPBE)", "signs": "agree"}, "rates": {"about": "By transition-state theory, at kT/h over the highest in free energy of the top and the two sides, with no tunnelling, diffusion or count of equivalent paths. Where two fragments meet, a constant is per site, and is to be multiplied by both coverages. The adsorbate's atoms vibrate harmonically on a rigid slab, with imaginary modes and those under 50 cm⁻¹ raised to that, which understates the entropy of what is loosely bound.", "°C": [200, 300, 400], "forward": {"rev-vdW-DF2_zero_point_change_to_the_top_eV": -0.06, "rev-vdW-DF2_prefactor_over_the_top_at_300_°C_per_s": "1.0e+12", "log10_rate_constant_per_s": {"rev-vdW-DF2": [5.0, 6.2, 7.1], "r²SCAN+rVV10": [4.3, 5.7, 6.6], "optB88-vdW": [4.1, 5.5, 6.5], "RPBE": [4.5, 5.8, 6.8], "range": [0.9, 0.7, 0.6], "range_without_RPBE": [0.9, 0.7, 0.6]}}, "backward": {"rev-vdW-DF2_zero_point_change_to_the_top_eV": -0.03, "rev-vdW-DF2_prefactor_over_the_top_at_300_°C_per_s": "2.4e+12", "log10_rate_constant_per_s": {"rev-vdW-DF2": [5.7, 6.9, 7.7], "r²SCAN+rVV10": [5.0, 6.3, 7.2], "optB88-vdW": [5.2, 6.4, 7.3], "RPBE": [5.2, 6.4, 7.3], "range": [0.7, 0.6, 0.5], "range_without_RPBE": [0.7, 0.6, 0.5]}}}, "in_rev-vdW-DF2": {"apart": {"SiH2Cl*": "Si to 1 Si", "H*": "H to 1 Si", "SiHCl*": "Si to 1 Ni and 2 Si"}, "along_the_path": {"before": {"eV_against_the_top_on_the_structures_mesh": -0.72, "parting_Si1–H3_Å": 1.5, "bonded": "Si to 1 Si"}, "top": {"eV_against_the_top_on_the_structures_mesh": 0.0, "parting_Si1–H3_Å": 1.74, "bonded": "Si to 1 Ni and 2 Si; H to 1 Si"}, "after": {"eV_against_the_top_on_the_structures_mesh": -0.66, "parting_Si1–H3_Å": 3.25, "bonded": "Si to 1 Ni and 2 Si; H to 1 Si"}}, "at_the_top": {"bonds_to_the_slab_Å": {"Si1–Si(s)": [2.36, 2.82], "Si1–Ni(s)": [2.63], "H3–Si(s)": [1.66]}, "own_bonds_Å": {"Si1–H2": 1.49, "Si1–H3": 1.74, "Si1–Cl4": 2.11}, "bader_charge_e": -0.38, "bader_charges_e": {"Si1": 1.6, "H2": -0.61, "H3": -0.65, "Cl4": -0.73}, "work_function_eV": {"clean": 4.74, "with_it": 4.92}, "d_band_centre_of_the_bonded_atoms_when_clean_eV": -2.67, "largest_move_of_a_slab_atom_Å": 0.07, "wavenumbers_cm-1": "84i 55 84 163 262 433 445 634 676 797 1360 2117", "structure_Å": "Si1 0.00 0.00 1.71; H2 -0.03 1.27 2.50; H3 -1.72 -0.27 1.60; Cl4 0.06 -1.61 3.08; Ni(s) -0.32 0.75 -0.79; Si(s) -2.22 -0.38 0.02; Si(s) 1.63 -0.39 0.05"}}, "run_times": ["a search for a fragment's poses with the learned potential PET-MAD (112 atoms): 252 s on 16 vCPUs (AMD EPYC).", "a search for a step's saddles with the learned potential PET-MAD (112 atoms): 2,209 s on 16 vCPUs (AMD EPYC).", "rev-vdW-DF2 search for a saddle and its ends in our DFT code, with the learned potential PET-MAD choosing the steps (112 atoms): 1,483 s on 16 vCPUs (AMD EPYC).", "rev-vdW-DF2 relaxation of a slab in our DFT code (108 atoms): 33 s on 16 vCPUs (AMD EPYC).", "rev-vdW-DF2 single point on a slab in our DFT code, with a search for lower electronic states, 3 runs (108 to 112 atoms): 26 to 423 s each on 16 vCPUs (AMD EPYC).", "r²SCAN+rVV10 single point on a slab in our DFT code, with a search for lower electronic states, 2 runs (108 to 112 atoms): 128 to 192 s each on 16 vCPUs (AMD EPYC).", "optB88-vdW single point on a slab in our DFT code, with a search for lower electronic states, 2 runs (108 to 112 atoms): 47 to 61 s each on 16 vCPUs (AMD EPYC).", "RPBE single point on a slab in our DFT code, with a search for lower electronic states, 2 runs (108 to 112 atoms): 45 to 65 s each on 16 vCPUs (AMD EPYC).", "searches for saddles and their ends with a learned potential, and not DFT (112 atoms): 20 s on one shared H100.", "rev-vdW-DF2 force constants of an adsorbate by finite differences in our DFT code (112 atoms): 354 s on 16 vCPUs (AMD EPYC)."]}